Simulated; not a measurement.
{"formula": "Sr3As2F", "space_group": "C2/c", "property": "orbital make-up of the electronic states", "method": {"name": "r²SCAN+rVV10, with Löwdin's projections of the states", "program": "our DFT code", "known_error": "In our tests on 61 crystals, our DFT code and VASP agreed within 0.05 eV on a centre and 1 point on a share nine times in ten, but another choice of orbitals often changes a share by 10 to 60% of itself, and typically moves a centre by 0.1 eV, or by 0.3 for an early metal's d and 0.7 for a metal's p."}, "notes": ["Our DFT code projects the states on free atoms' orbitals, made orthogonal by Löwdin's method, and our own script averages over energy, so counts and shares are approximate.", "A shell's centre is the mean energy of the middle 80% of its filled states, over all its element's atoms, and its marks are the means around their 10% and 90% points. Its count includes its share of the bonds, so a formally empty shell has one too.", "What a shell has below the lowest energy that is counted, as in the 2s bands of N, O and F, is left out, so its count can be short.", "Energies are from the valence-band top, and states are counted down to −12 eV, or −17 for As 4s. A shell may have gaps between its marks, so its centre is a mean and needn't be a level. Weight in a distant band can pull a mark far out, and the centre too.", "The shares of the highest filled and the lowest empty state are means over any states that are degenerate with them. Those within 0.3 eV can differ, since a flatter band nearby can outweigh that state.", "The rest of the states lies in shells that aren't named, such as most elements' outer s, or in no orbital, as between the atoms. Most metals' empty p shells aren't projected on, so their neighbours' counts and shares take in part of that weight.", "The empty d shell of Sr is projected on for the shares, and not for the counts.", "The d shell of Sr is wide enough to take in part of the neighbours' states, so its weight in the filled states can be too high.", "The remaining notes are on the crystal's structure and ground state.", "The gap in r²SCAN+rVV10 is typically 20 to 30% too narrow, by our tests."], "structure": {"cell": {"a": 6.372, "b": 14.42, "c": 14.67, "beta": 99.73}, "sites": [["Sr", "4e", 0, -0.0004, 0.25], ["Sr", "4e", 0, 0.6099, 0.25], ["Sr", "8f", 0.181, 0.3146, 0.3735], ["Sr", "8f", 0.2404, 0.0882, 0.0174], ["As", "8f", 0.1535, 0.1972, 0.8199], ["As", "8f", 0.2391, 0.105, 0.425], ["F", "8f", 0.2139, 0.4942, 0.3393]], "relaxed_in": "r²SCAN+rVV10", "starting_structure": "a calculated one from the Alexandria database"}, "values": {"filled_shells": {"As 4s": {"electrons_per_atom": 1.8, "centre_eV": -9.22, "lower_mark_eV": -11.0, "upper_mark_eV": -8.6}, "As 4p": {"electrons_per_atom": 4.7, "centre_eV": -1.15, "lower_mark_eV": -2.6, "upper_mark_eV": -0.3}, "F 2p": {"electrons_per_atom": 5.8, "centre_eV": -6.25, "lower_mark_eV": -6.5, "upper_mark_eV": -5.9}}, "shares_within_0.3_eV_of_the_valence_band_top_percent": {"As 4p": 76, "Sr 4d": 20, "the rest": 3}, "shares_within_0.3_eV_of_the_conduction_band_bottom_percent": {"As 4p": 46, "Sr 4d": 32, "As 4s": 7, "the rest": 14}, "shares_of_the_highest_filled_state_percent": {"As 4p": 79, "Sr 4d": 19, "the rest": 2}, "shares_of_the_lowest_empty_state_percent": {"As 4p": 43, "Sr 4d": 39, "As 4s": 6, "the rest": 13}}, "ground_state": {"method": "r²SCAN+rVV10", "program": "our DFT code", "energy_above_hull_meV_per_atom": 82, "magnetic_order": "none"}, "run_times": {"this_property": ["Our DFT code, r²SCAN+rVV10 single point with density of states, 2 runs (24 atoms, 75 k-points, 400-point k-mesh for the density of states): 73 s to 3.1 min each on 16 vCPUs.", "Of these, the runs added for the analysis of the shells (methods run: r²SCAN+rVV10) used 50 vCPU-minutes.", "Of these, the runs added for the analysis of the band edges (methods run: r²SCAN+rVV10) used 19 vCPU-minutes.", "A calculation may also rest on runs that weren't added for it."]}}